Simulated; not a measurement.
{"formula": "Ti6GaSb2", "space_group": "P-62m", "property": "Bader charges", "method": {"name": "r²SCAN, with Bader's analysis of the density", "program": "our DFT code", "known_error": "In our tests on over 100 crystals, our DFT code's and VASP's mean charges of an element differed by 0.01 e in the median, and by about 0.3 e at most, in perchlorates, where our DFT code's match a calculation with all the electrons."}, "notes": ["A Bader charge is not an oxidation state: in a salt it's usually smaller, and in an alloy it also counts how the atoms share the space.", "Our own script averages the atoms' charges, and gives any maximum of the density on a bond between two like atoms of a non-metal or metalloid to those atoms.", "Electrons between the atoms, as in an electride, count as an atom's unless the density has a maximum there.", "The values leave out spin–orbit coupling."], "values": {"mean_charges_e": {"Ti": 0.99, "Ga": -2.15, "Sb": -1.89}, "mean_basin_volumes_Å3": {"Ti": 13.1, "Ga": 23.2, "Sb": 30.3}}, "structure": {"cell": {"a": 7.107, "c": 3.717}, "sites": [["Ti", "3f", 0.3954, 0, 0], ["Ti", "3g", 0.7595, 0, 0.5], ["Ga", "1a", 0, 0, 0], ["Sb", "2d", "1/3", "2/3", 0.5]], "relaxed_in": "r²SCAN", "starting_structure": "a calculated one from the Open Quantum Materials Database"}, "ground_state": {"method": "r²SCAN", "program": "our DFT code", "energy_above_hull_meV_per_atom": 16, "magnetic_order": "none"}, "run_times": {"this_property": ["Our DFT code, r²SCAN single point with Bader charges (9 atoms, 637 k-points): 45 s on 4 vCPUs (AMD EPYC)."]}}